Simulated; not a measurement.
{"formula": "Fe6IrGe", "space_group": "R-3m", "property": "plasma frequency and Fermi velocity", "method": {"name": "r²SCAN", "program": "The DFT code and BoltzTraP2 26.3.1", "known_error": "In our tests on 28 metals, its plasma frequencies missed the measured ones by 13% in the median and were mostly too high, most of all in the magnets Fe and FeSn, at 1.7 and 2.6 times the measured."}, "notes": ["BoltzTraP2 interpolated the bands from 213 irreducible k-points. The sums over the Fermi surface are at 300 K, without spin–orbit coupling. The plasma frequency is Drude's, unscreened. All electrons are taken to have one mean free path λ, which isn't calculated. Correlations that make electrons heavier are left out.", "These are the figures of the magnetic order that is given, and can change much with that order.", "The remaining notes are on the crystal's structure and ground state.", "r²SCAN puts the magnetic metals Cr, Fe and Co too low in energy beside many of their compounds, so one that has been made can seem unstable, most of all where that element is among its competing phases.", "The magnetic orders were compared without spin–orbit coupling, which is strong on Ir, and can change which is lowest.", "r²SCAN can give a metal moments that are too large, or that the real one lacks, and can choose the wrong order."], "values": {"plasma_frequency_eV": 4.98, "rms_fermi_velocity_1e5_m_per_s": 4.33, "resistivity_times_mean_free_path_1e-16_ohm_m2": 11.2, "lowest_plasma_frequency_eV": 4.65, "highest_plasma_frequency_eV": 5.14, "resistivity_times_mean_free_path_along_best_axis_1e-16_ohm_m2": 10.3, "resistivity_times_mean_free_path_along_worst_axis_1e-16_ohm_m2": 13.4, "spin_polarisation_of_current_percent": 76}, "structure": {"cell": {"a": 4.126, "c": 20.359}, "sites": [["Fe", "6c", 0, 0, 0.1247], ["Fe", "6c", 0, 0, 0.2476], ["Fe", "6c", 0, 0, 0.3749], ["Ir", "3a", 0, 0, 0], ["Ge", "3b", 0, 0, 0.5]], "relaxed_in": "r²SCAN", "starting_structure": "a calculated one from the Alexandria database"}, "ground_state": {"method": "r²SCAN", "program": "dft", "energy_above_hull_meV_per_atom": 38, "magnetic_order": "ferromagnetic"}, "notes_on_the_results": {"notes": ["The plasma frequency is 5.14 eV in the ab plane and 4.65 along c, with a root mean square of 4.98.", "The resistivity times λ is 10.3 × 10⁻¹⁶ Ω m² in the ab plane and 13.4 along c, with a harmonic mean of 11.2.", "The mean plasma frequency is 4.67 eV for the majority spin and 1.74 eV for the minority spin, which add in squares. In these sums the two spins have 0.18 and 0.45 states per eV and atom, with root-mean-square velocities of 7.57 and 1.79 × 10⁵ m/s. With one relaxation time, the current's spin polarisation is 76%, in favour of the majority spin."]}, "run_times": {"this_property": ["r²SCAN single point with band energies, 3 runs (8 atoms, 864 k-points, spin-polarised): from 20 s (bands at 213 k-points) to 33 s (bands at 320 k-points) on 16 vCPUs (Intel Xeon), summing to 77 s.", "BoltzTraP2, band interpolation and Boltzmann transport, 2 runs (8 atoms, 10 bands): 20 s (213 irreducible k-points) and 21 s (98 irreducible k-points) on 4 vCPUs (AMD EPYC).", "Together these used 23 vCPU-minutes."]}}